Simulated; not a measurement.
{"formula": "CdSe", "space_group": "P6_3mc", "property": "relaxed structure and ground state", "method": {"name": "revPBE+D3", "program": "dft", "in_general": "The crystal is relaxed with density functional theory in a plane-wave PAW code, using revPBE+D3, with spin. That is revPBE, a GGA functional, with the D3(BJ) correction for dispersion forces. DFT starts from a learned potential's guess (PET-MAD or PET-OMat) where that lies near the starting structure, and from the starting structure too where the guess goes far. A few collinear magnetic orders are tried wherever a moment survives, and the relaxation keeps the starting symmetry unless such an order lowers it. All this is at 0 K, for perfectly ordered crystals, without zero-point energy, spin–orbit coupling or a Hubbard U."}, "values": {"volume_Å3_per_atom": 28.25, "density_g_per_cm3": 5.62, "formation_energy_eV_per_atom": -0.512, "band_gap_eV": 0.78, "least_direct_gap_eV": 0.78, "magnetic_order": "none"}, "structure": {"cell": {"a": 4.306, "c": 7.039}, "sites": [["Cd", "2b", "1/3", "2/3", 0], ["Se", "2b", "1/3", "2/3", 0.3752]], "relaxed_in": "revPBE+D3", "starting_structure": "a measured one from the Crystallography Open Database", "before_relaxation": {"space_group": "P6_3mc", "cell": {"a": 4.299, "c": 7.01}, "sites": [["Cd", "2b", "1/3", "2/3", 0], ["Se", "2b", "1/3", "2/3", 0.3768]]}}, "measured": ["Measured at an unlisted temperature: a = 4.299 Å and c = 7.010 Å (Freeman et al., Acta Crystallographica A, 1977; COD 9016056). The relaxed volume is 0.7% larger. In the measured cell, the relaxed fractional coordinates put every atom within 0.01 Å of its measured place."], "notes_on_the_results": {"notes": ["Relaxed CdSe: space group P6_3mc, 4 atoms in the primitive cell, 28.25 Å³ per atom, 5.62 g/cm³", "Neighbours: Cd has 4 Se at 2.64 Å [CdSe₄ tetrahedron]. Se has 4 Cd at 2.64 Å.", "Formation energy: −0.512 eV per atom, from hcp Cd (space group P6_3/mmc) and trigonal Se (space group P3_121).", "Magnetism: no moments survive from a start with parallel spins.", "Band gap (revPBE+D3): 0.78 eV, direct, at Γ."]}, "run_times": {"this_calculation": ["revPBE+D3 single point, 3 runs (4 atoms): from 4 s (600 k-points) to 10 s (486 k-points) on 4 vCPUs (Intel Xeon), summing to 20 s.", "revPBE+D3 relaxation (4 atoms, 196 k-points, 4 steps): 27 s on 4 vCPUs (Intel Xeon).", "revPBE+D3 single point with band energies, 2 runs (4 atoms, 245 k-points): 7 s (bands at 112 k-points) and 7 s (bands at 3 k-points) on 4 vCPUs (Intel Xeon).", "s-dftd3, D3 dispersion energies at several volumes (4 atoms): 1 s on 4 vCPUs (AMD EPYC).", "Together these used 4.1 vCPU-minutes."]}}